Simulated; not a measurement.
{"formula": "MgPd2Sb", "space_group": "Fm-3m", "property": "electron–phonon coupling and superconductivity", "method": {"name": "Harmonic phonons and their coupling to the electrons by linear response in PBEsol, with spin–orbit coupling, and then the isotropic Eliashberg equations, with an assumed μ* of 0.13, the conventional value (arXiv:cond-mat/9604124), which we take at the phonons' root mean square energy", "program": "dft", "known_error": "In our tests on 11 heavy superconductors it gave 0.4 to 3.4 times the measured transition temperatures, and typically 0.8 times."}, "notes": ["The mesh of phonons stands for a supercell 14 Å wide. The electrons' smearing of 0.4 eV, with which the phonons were calculated, can hide a weak charge-density wave. For the sums over the Fermi surface, the phonons and their coupling were interpolated onto a much denser mesh.", "Our own script gets the gap at 0 K, which is Δ and not 2Δ, from the isotropic transition by Mitrović's fit, the coherence length from that gap, and the penetration depth from λ and the plasma energy, as means over directions for a crystal without defects.", "It's in PBEsol since we don't run r²SCAN's linear response with spin–orbit coupling."], "caution": "Some of these results are doubtful; see the notes after them.", "values": {"electron_phonon_coupling_lambda": 0.68, "lambda_by_the_element_that_moves": {"Mg": 0.04, "Pd": 0.5, "Sb": 0.14}, "three_lowest_branches_share_of_lambda_percent": 66, "most_strongly_coupled_share_of_the_zone_that_gives_half_of_lambda_percent": 38, "superconducting_temperature_K": 1.9, "superconducting_temperature_at_other_mu_star_K": {"0.10": 2.6, "0.16": 1.3}, "superconducting_temperature_anisotropic_K": 2.1, "superconducting_temperature_by_mcmillans_formula_K": 2.1, "superconducting_temperature_by_allen_and_dynes_formula_K": 2.1, "superconducting_gap_meV": 0.29, "gap_spread_percent": 74, "london_penetration_depth_nm": 46, "coherence_length_nm": 340, "sommerfeld_coefficient_with_phonon_enhancement_mJ_per_K2_per_mol_of_formula_units": 5.2, "states_of_both_spins_at_fermi_level_per_eV_per_atom": 0.33, "plasma_energy_eV": 5.6, "root_mean_square_fermi_speed_1e6_m_per_s": 0.79, "coupling_weighted_logarithmic_mean_phonon_energy_meV": 7.2, "coupling_weighted_root_mean_square_phonon_energy_meV": 10, "lambda_times_mean_square_phonon_energy_meV2": 68, "phonon_energy_below_which_half_of_lambda_lies_meV": 6.7, "highest_phonon_energy_meV": 31}, "measured": ["Measured: electron–phonon coupling constant 0.56 (full Heusler (MnCu2Al type), ceramic, by McMillan's formula, heat capacity with inverted McMillan formula).", "Measured: electron–phonon coupling constant 0.53 (polycrystal, by McMillan's formula, inverted McMillan formula)."], "structure": {"cell": {"a": 6.49}, "sites": [["Mg", "4a", 0, 0, 0], ["Pd", "8c", 0.25, 0.25, 0.25], ["Sb", "4b", 0.5, 0.5, 0.5]], "relaxed_in": "r²SCAN", "starting_structure": "a calculated one from the Materials Cloud three-dimensional crystals database, as copied in the data set Massive Atomic Diversity"}, "ground_state": {"method": "r²SCAN", "program": "dft", "energy_above_hull_meV_per_atom": 31, "magnetic_order": "none"}, "notes_on_the_results": {"notes": ["The values aren't for the structure given, but for the one to which it relaxes again in PBEsol without spin–orbit coupling, where its volume is 1.7% smaller.", "The anisotropic transition temperature is from equations that let the gap vary over the Fermi surface, and follow the density of states away from the Fermi level. At a quarter of that temperature, the middle 90% of the states at the Fermi level have gaps of 0.18 to 0.41 meV, a spread of 74% of their mean.", "With an eighth of the points on the mesh for the Fermi surface, λ comes out within 1%, and the transition within 0.1 K. The full mesh's density of states is within 3% of the converged one. The phonons' own mesh wasn't refined. The phonons were calculated directly at none of the wavevectors that would double the primitive cell, so an instability there could be missed."]}, "run_times": {"this_property": ["PBEsol single point (4 atoms, 5×5×5 k-mesh): 5 s on 4 vCPUs (AMD EPYC).", "PBEsol relaxation, 2 runs (4 atoms): 8 s (8×8×8 k-mesh, 5 steps) and 12 s (15×15×15 k-mesh, 4 steps) on 4 vCPUs (AMD EPYC).", "PBEsol+SOC DFPT electron–phonon coupling with its ground state, Boltzmann resistivity and Eliashberg equations (4 atoms, 9×9×9 k-mesh, 3×3×3 q-mesh, 22×22×22 fine k- and q-mesh): 15 min on 60 vCPUs (Intel Xeon).", "Together these used 15 vCPU-hours."]}}